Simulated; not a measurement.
{"series": "On bare MgO(100), one Mg atom takes one Me₂amd after another", "what_changes": "their number", "about": "These values are gathered from the members' own records, and the series may have further members that aren't given here. A pair of members is compared in the methods that have both. The methods disagree on it if two put it in opposite orders, each by more than any stated margin, and it's otherwise too close to tell if one is within that margin. Signs are counted likewise. A percentage is null where the mean size is within the margin. Agreement between methods doesn't show that they're right.", "quantities": [{"quantity": "the energy to take up the last ligand from its acid, in eV", "methods_and_checks": ["A model of a step in thermal atomic layer etching. Materials and reagents are varied systematically, so this pair needn't be a known or workable etch. Each value is the energy of its equation's right side less the left, so a large positive one is a very unfavourable step. What isn't in square brackets is a gas. Each gas is the one written molecule, though some would condense or form dimers, as those of Al and Ga do strongly. Plane-wave PAW DFT, with no zero-point terms. Learned potentials proposed the structures, r²SCAN+rVV10 converged them, and any other method is a single point on those. RPBE has no dispersion term, so can put a state that dispersion binds, as it does a large adsorbed molecule, far too high. This sort missed our check against whether acetylacetone etches oxide powders continuously, a little or not at all, which tests only an order. Over 9 cases, the energy of an atom's whole removal from one flat face in r²SCAN+rVV10 put 7 of 20 like pairs (35%) in the measured order, where the mark was 75% and chance gives 50%. So these energies alone don't tell which oxides an acid etches. No other acid was tested. Split afterwards, 4 of 6 pairs of one valence were right, but only 3 of the other 14. The likely reason is that these energies lack the entropy of the gas that is used up, and so favour a metal that takes more ligands. With two or more ligands on the atom, one search alone can miss a far lower form. "], "members": [{"member": "1", "note": "[surface] + H(Me₂amd) → [Mg with 1 Me₂amd, 1 H]. Me₂amd is N,N'-dimethylacetamidinate. By a learned potential, the surface with 1 Me₂amd on its Mg atom and 1 H on its O atoms is metastable by about 0.2 eV.", "r²SCAN+rVV10": -0.93, "HSE06-D3(BJ)": -1.1, "rev-vdW-DF2": -0.69, "RPBE": 0.27, "ωB97M-V": -0.87}, {"member": "2", "note": "[Mg with 1 Me₂amd, 1 H] + H(Me₂amd) → [Mg with 2 Me₂amd, 2 H]. With 2 Me₂amd, the Mg atom has moved 2.9 Å from its site, and is already partly removed. Me₂amd is N,N'-dimethylacetamidinate. By a learned potential, the surface with 2 Me₂amd on its Mg atom and 2 H on its O atoms is metastable by about 1.2 eV.", "r²SCAN+rVV10": -0.28, "HSE06-D3(BJ)": -0.32, "rev-vdW-DF2": -0.12, "RPBE": 0.94, "ωB97M-V": -0.34}], "agreement": {"margin": 0.03, "all methods but RPBE": {"on_each_member's_sign": {"agree": 2, "disagree": 0}, "on_each_pair's_order": {"agree": 1, "disagree": 0}}, "all methods": {"on_each_member's_sign": {"agree": 0, "disagree": 2}, "on_each_pair's_order": {"agree": 1, "disagree": 0}}, "HSE06-D3(BJ) against r²SCAN+rVV10": {"on_each_member's_sign": {"agree": 2, "disagree": 0}, "on_each_pair's_order": {"agree": 1, "disagree": 0}, "mean_difference": -0.105, "mean_absolute_difference_as_percent_of_the_mean_size": 17.4, "mean_absolute_difference_in_changes_between_members_as_percent_of_their_mean_size": 20.0}, "rev-vdW-DF2 against r²SCAN+rVV10": {"on_each_member's_sign": {"agree": 2, "disagree": 0}, "on_each_pair's_order": {"agree": 1, "disagree": 0}, "mean_difference": 0.2, "mean_absolute_difference_as_percent_of_the_mean_size": 33.1, "mean_absolute_difference_in_changes_between_members_as_percent_of_their_mean_size": 12.3}, "ωB97M-V against r²SCAN+rVV10": {"on_each_member's_sign": {"agree": 2, "disagree": 0}, "on_each_pair's_order": {"agree": 1, "disagree": 0}, "mean_difference": 0.0, "mean_absolute_difference_as_percent_of_the_mean_size": 9.9, "mean_absolute_difference_in_changes_between_members_as_percent_of_their_mean_size": 18.5}, "RPBE against r²SCAN+rVV10": {"on_each_member's_sign": {"agree": 0, "disagree": 2}, "on_each_pair's_order": {"agree": 1, "disagree": 0}, "mean_difference": 1.21, "mean_absolute_difference_as_percent_of_the_mean_size": 200.0, "mean_absolute_difference_in_changes_between_members_as_percent_of_their_mean_size": 3.1}}}]}